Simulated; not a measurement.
{"subject": "A step of wet etching: the Si–O bond of Si(CH₃)(OH)₂–OSiH₃, attacked in water by H₃PO₄, with 6 further water molecules", "context": "The cluster is a free molecule that stands for one site of a low-k organosilicate, with no lattice to hold it. The etchant is met in hot phosphoric acid. Clusters and etchants are crossed systematically, so this needn't be a workable etch, and one step's rate isn't a film's etch rate.", "cluster_smiles": "C[Si:1](O)(O)[O:2][SiH3]", "etchant_smiles": "[OH:3]P(O)(O)=O", "numbered_atoms": "1 is the centre, 2 leaves it, and 3 or an atom like it attacks. Protons on N, O, S and halogens are free to move, so the names are of the starting forms.", "total_charge": 0, "method": {"search": "A learned potential (OrbMol-v2), with a correction for the solvent that we fitted to DFT, searched at random for the complexes, intermediates and saddles, with protons passing directly or by way of the other molecules. It kept only paths on which the named etchant breaks the named bond, though a water may bind the centre too, and which leave the cluster's other bonds whole. So an attack by another of the molecules, on another bond or on a capping group may be faster. Most of that search ran on a quicker network that we taught to copy the potential, which then refined the lowest. All structures are closed shells, so no path by way of radicals, or of the solid's own electrons and holes, was searched.", "structures_and_vibrations": "B3LYP-D4 in PySCF, in a C-PCM continuum of water with SMD's radii (but at least 2 Å for metals), then converged the lowest candidates, followed each saddle downhill to both its ends by relaxations in short steps, and gave the vibrations, by differences of its forces. Its basis is def2-SVP on H to F, and def2-TZVP on heavier atoms without the main groups' f functions, with diffuse functions on N, chalcogens and halogens. Every structure, vibration and energy here is from DFT or beyond. ", "energies": "Final energies are single points by PySCF, in the def2-TZVPD basis with density fitting, in SMD's continuum of water at 25 °C, with SMD18's radii for Br and I and at least 2 Å for each metal. Elements past Kr have def2's scalar-relativistic core potentials, and there is no other relativity, no spin–orbit coupling and no counterpoise correction. The second continuum is C-PCM, with 1.2 times the van der Waals radii (1.32 Å for H, and at least 2.4 Å for metals) and no surface tensions. The values in a vacuum are on the same structures. There most ions with two or more negative charges don't bind their last electrons, which only the basis holds in. CCSD(T) is a composite estimate of its basis limit in a vacuum, with ωB97M-V's solvation energy added: Hartree–Fock in quadruple zeta, MP2's correlation extrapolated from triple and quadruple zeta (both by PySCF), and Psi4's DLPNO-CCSD(T) less its local MP2 in triple zeta, with its normal cut-offs, but for a tight one on pairs and looser ones on triples. The bases are jun-cc-pV(n+d)Z for H, B to F and Al to Cl, cc-pwCVnZ for the d block, and aug-cc-pwCVnZ less its highest diffuse shell for the heavier p block, with core potentials from Cu on. The d block's outer cores and the heavier p block's d shells are correlated, and other cores are frozen. On 14 small reactions of ours, the local approximation was 0.014 eV (0.6% of their mean size) from canonical CCSD(T) on average, and at most 0.04 eV (3%), and bound every complex a little too weakly.", "charges_and_bond_orders": "Charges, Wiberg's bond orders (both in intrinsic atomic orbitals) and frontier levels are ωB97M-V's in SMD. Atoms are numbered by their lines in that point's own structure, and angles are in degrees.", "free_energies": "A free energy adds to each method's energy the zero-point and thermal terms of a rigid rotor and harmonic oscillator, with Grimme's free-rotor entropy for soft modes, at 1 mol/L. Each state is the lowest arrangement that was found for it, with no symmetry number or entropy of conformers, so values are for one bond. Changes of conformer and of hydrogen bonds, the moves of protons away from an intermediate's centre or within the reactants' and products' complexes, and a metal's uptake of water are all taken to be fast.", "barriers_and_rates": "The barrier is the largest rise in free energy along the path, from the separate reactants, their complex, or any intermediate that is reached before that rise's top. B3LYP-D4, with estimated thermal terms, judges which minima off the path are so reached. But where such a minimum seemed deep enough to raise the barrier, and its way in lay within about 30 kJ/mol of that top, ωB97M-V at 25 °C settles it for all methods. Every method's barrier is along the path that is lowest by ωB97M-V, which needn't be its own lowest. Rates are Eyring's, with no tunnelling or recrossing. The continuum is that of pure water at 25 °C at every temperature, which is a rough stand-in for a hot or concentrated bath, and its own entropy is counted in the energy. Bringing molecules together costs a gas's entropy here, so a barrier from the separate reactants probably grows too fast with temperature, by roughly 15 kJ/mol in 100 K, and these rates give no reliable activation energy."}, "known_errors": "These calculations missed their check against measurements, in every method. On 31 measured rates of molecules in water, ωB97M-V's barriers are 13 kJ/mol (17%) off on average, which is over a hundredfold in rate. It orders 49 of 53 clearly different pairs of molecules' rates rightly, but its differences are about as far off as the measured ones are large. Against 19 etch rates of Si, Ge and their compounds, each taken as one site's barrier, it's 27 kJ/mol (30%) off, and orders only 16 of 21 clear pairs rightly, so it doesn't predict selectivities. Its 22 activation energies are 30 kJ/mol (51%) too low on average. No molecule tested an oxidation, fluoride's attack on Si, or any bond of Si or Ge but Si–O, and nothing tested HfO₂, ZrO₂, a low-k film or any III–V compound but AlN. For Si–O bonds, ωB97M-V's barriers are 13 kJ/mol (19%) too high on average for four methylsiloxanes with H₃O⁺ and OH⁻, but 30 (30%) too low against six etch rates of silica. In our own tests, three new searches in place of the one, with an earlier and less thorough way of following them up, moved 102 barriers by 4 kJ/mol (6%) on average, 13 of them by over 10, and by at most 26. Converging and vibrating the structures again in a triple-zeta basis on every atom moved 21 smaller cases' barriers by 1.2 kJ/mol (1.4%) on average, and by at most 4. The forces leave out the grid's response. Adding it, on a finer grid, moved 34 structures' free energies by 0.3 kJ/mol on average (0.4% of a typical barrier), and by at most 3.", "separate_reactants": {"about": "The zero of every level is the cluster alone at 1 mol/L, and the etchant together with its waters at 1 mol/L, each in the continuum.", "cluster": {"centre": "Si2", "centre's_charge": 1.86, "centre's_neighbours": [{"atoms": "Si2–O5", "group": "O(Si), which leaves", "length_ang": 1.635, "bond_order": 0.72, "charge": -1.02, "hydrogen_bonds_accepted": 0}, {"atoms": "Si2–C1", "group": "CH₃", "length_ang": 1.839, "bond_order": 0.8, "charge": -0.94, "angle_from_the_leaving_atom": 112}, {"atoms": "Si2–O3", "group": "OH", "length_ang": 1.648, "bond_order": 0.75, "charge": -0.91, "hydrogen_bonds_accepted": 0, "angle_from_the_leaving_atom": 110}, {"atoms": "Si2–O4", "group": "OH", "length_ang": 1.653, "bond_order": 0.74, "charge": -0.92, "hydrogen_bonds_accepted": 0, "angle_from_the_leaving_atom": 104}], "highest_filled_eV": -10.98, "lowest_empty_eV": 0.73}, "etchant_with_its_waters": {"molecules": "H₃PO₄ + 6 H₂O", "highest_filled_eV": -11.023}}, "mechanism": "associative: the centre takes a new group, and the bond breaks afterwards", "lowest_path_found": [{"point": "the reactants' complex", "molecules": "Si₂CH₈O₃ + H₃PO₄ + 6 H₂O", "free_energy_at_25_C_kJ_per_mol": {"ωB97M-V": 13.6, "PBE0-D3(BJ)": 7.4, "r²SCAN-D4": 6.3, "LC-ωPBE-D3(BJ)": 12.7, "ωB97M-V in C-PCM": 14.4}, "energy_without_thermal_terms_by_ωB97M-V_kJ_per_mol": -56.9, "centre": "Si2", "centre's_charge": 1.83, "centre's_neighbours": [{"atoms": "Si2–O5", "group": "O(Si), which leaves", "length_ang": 1.636, "bond_order": 0.72, "charge": -1.01, "hydrogen_bonds_accepted": 0}, {"atoms": "Si2–C1", "group": "CH₃", "length_ang": 1.839, "bond_order": 0.81, "charge": -0.94, "angle_from_the_leaving_atom": 110}, {"atoms": "Si2–O3", "group": "OH", "length_ang": 1.653, "bond_order": 0.72, "charge": -0.9, "hydrogen_bonds_accepted": 1, "angle_from_the_leaving_atom": 105}, {"atoms": "Si2–O4", "group": "OH", "length_ang": 1.645, "bond_order": 0.75, "charge": -0.9, "hydrogen_bonds_accepted": 1, "angle_from_the_leaving_atom": 111}]}, {"point": "saddle 1", "what": "Between the two ends of its descents, Si2–O11 forms, H31 moves from O13 to O5 and H33 moves from O14 to O13.", "unstable_mode_per_cm": "593i", "that_mode_mostly_changes": ["O5–H31", "O13–H31"], "free_energy_at_25_C_kJ_per_mol": {"ωB97M-V": 69.5, "PBE0-D3(BJ)": 70.2, "r²SCAN-D4": 63.4, "LC-ωPBE-D3(BJ)": 68.9, "ωB97M-V in C-PCM": 76.2}, "energy_without_thermal_terms_by_ωB97M-V_kJ_per_mol": 4.6, "centre": "Si2", "centre's_charge": 1.76, "centre's_neighbours": [{"atoms": "Si2–O5", "group": "O(Si), which leaves", "length_ang": 1.867, "bond_order": 0.43, "charge": -0.92, "hydrogen_bonds_accepted": 1}, {"atoms": "Si2–C1", "group": "CH₃", "length_ang": 1.864, "bond_order": 0.79, "charge": -0.92, "angle_from_the_leaving_atom": 96}, {"atoms": "Si2–O3", "group": "OH", "length_ang": 1.662, "bond_order": 0.75, "charge": -0.91, "hydrogen_bonds_accepted": 0, "angle_from_the_leaving_atom": 87}, {"atoms": "Si2–O4", "group": "OH", "length_ang": 1.694, "bond_order": 0.67, "charge": -0.86, "hydrogen_bonds_accepted": 1, "angle_from_the_leaving_atom": 86}, {"atoms": "Si2–O11", "group": "O(P)", "length_ang": 1.871, "bond_order": 0.45, "charge": -0.99, "hydrogen_bonds_accepted": 0, "angle_from_the_leaving_atom": 173}], "other_changing_bonds": [{"atoms": "O5–H31", "length_ang": 1.227, "bond_order": 0.39}, {"atoms": "O13–H31", "length_ang": 1.192, "bond_order": 0.43}, {"atoms": "O13–H33", "length_ang": 1.029, "bond_order": 0.65}, {"atoms": "O14–H33", "length_ang": 1.543, "bond_order": 0.19}], "other_imaginary_modes_counted_as_real_per_cm": ["12i"]}, {"point": "intermediate 1", "what": "an adduct", "molecules": "Si₂CH₁₁PO₇ + 6 H₂O", "free_energy_at_25_C_kJ_per_mol": {"ωB97M-V": 65.2, "PBE0-D3(BJ)": 70.2, "r²SCAN-D4": 66.9, "LC-ωPBE-D3(BJ)": 68.0, "ωB97M-V in C-PCM": 70.4}, "energy_without_thermal_terms_by_ωB97M-V_kJ_per_mol": -5.8, "centre": "Si2", "centre's_charge": 1.77, "centre's_neighbours": [{"atoms": "Si2–O5", "group": "OH(Si), which leaves", "length_ang": 2.053, "bond_order": 0.3, "charge": -0.85, "hydrogen_bonds_accepted": 0}, {"atoms": "Si2–C1", "group": "CH₃", "length_ang": 1.855, "bond_order": 0.8, "charge": -0.92, "angle_from_the_leaving_atom": 92}, {"atoms": "Si2–O3", "group": "OH", "length_ang": 1.684, "bond_order": 0.68, "charge": -0.86, "hydrogen_bonds_accepted": 1, "angle_from_the_leaving_atom": 82}, {"atoms": "Si2–O4", "group": "OH", "length_ang": 1.652, "bond_order": 0.76, "charge": -0.91, "hydrogen_bonds_accepted": 0, "angle_from_the_leaving_atom": 82}, {"atoms": "Si2–O11", "group": "O(P)", "length_ang": 1.786, "bond_order": 0.53, "charge": -0.98, "hydrogen_bonds_accepted": 0, "angle_from_the_leaving_atom": 173}], "imaginary_modes_counted_as_real_per_cm": ["101i"]}, {"point": "saddle 2", "what": "Between the two ends of its descents, Si2–O5 breaks.", "unstable_mode_per_cm": "88i", "that_mode_mostly_changes": ["Si2–O5"], "free_energy_at_25_C_kJ_per_mol": {"ωB97M-V": 67.5, "PBE0-D3(BJ)": 71.1, "r²SCAN-D4": 68.4, "LC-ωPBE-D3(BJ)": 70.7, "ωB97M-V in C-PCM": 73.9}, "energy_without_thermal_terms_by_ωB97M-V_kJ_per_mol": -4.6, "centre": "Si2", "centre's_charge": 1.8, "centre's_neighbours": [{"atoms": "Si2–O5", "group": "OH(Si), which leaves", "length_ang": 2.304, "bond_order": 0.19, "charge": -0.87, "hydrogen_bonds_accepted": 0}, {"atoms": "Si2–C1", "group": "CH₃", "length_ang": 1.847, "bond_order": 0.81, "charge": -0.92, "angle_from_the_leaving_atom": 86}, {"atoms": "Si2–O3", "group": "OH", "length_ang": 1.653, "bond_order": 0.74, "charge": -0.89, "hydrogen_bonds_accepted": 0, "angle_from_the_leaving_atom": 77}, {"atoms": "Si2–O4", "group": "OH", "length_ang": 1.662, "bond_order": 0.72, "charge": -0.88, "hydrogen_bonds_accepted": 1, "angle_from_the_leaving_atom": 81}, {"atoms": "Si2–O11", "group": "O(P)", "length_ang": 1.738, "bond_order": 0.57, "charge": -0.97, "hydrogen_bonds_accepted": 0, "angle_from_the_leaving_atom": 174}], "other_imaginary_modes_counted_as_real_per_cm": ["11i"]}, {"point": "the products' complex", "molecules": "SiCH₇PO₆ + SiH₄O + 6 H₂O", "free_energy_at_25_C_kJ_per_mol": {"ωB97M-V": 29.4, "PBE0-D3(BJ)": 22.8, "r²SCAN-D4": 24.1, "LC-ωPBE-D3(BJ)": 28.8, "ωB97M-V in C-PCM": 31.5}, "energy_without_thermal_terms_by_ωB97M-V_kJ_per_mol": -38.1, "centre": "Si2", "centre's_charge": 1.83, "centre's_neighbours": [{"atoms": "Si2–O5", "group": "OH(Si), which leaves", "length_ang": 3.709, "bond_order": 0, "charge": -0.9, "hydrogen_bonds_accepted": 1}, {"atoms": "Si2–C1", "group": "CH₃", "length_ang": 1.832, "bond_order": 0.84, "charge": -0.93}, {"atoms": "Si2–O3", "group": "OH", "length_ang": 1.64, "bond_order": 0.77, "charge": -0.9, "hydrogen_bonds_accepted": 1}, {"atoms": "Si2–O4", "group": "OH", "length_ang": 1.637, "bond_order": 0.77, "charge": -0.9, "hydrogen_bonds_accepted": 1}, {"atoms": "Si2–O11", "group": "O(P)", "length_ang": 1.676, "bond_order": 0.64, "charge": -0.98, "hydrogen_bonds_accepted": 0}]}], "barrier": {"at_25_C_kJ_per_mol": {"ωB97M-V": 69.5, "PBE0-D3(BJ)": 71.1, "r²SCAN-D4": 68.4, "LC-ωPBE-D3(BJ)": 70.7, "ωB97M-V in C-PCM": 76.2}, "range_over_the_methods_kJ_per_mol": 7.8, "that_range_as_percent_of_ωB97M-V's_barrier": 11, "by_ωB97M-V_it_runs": "from the separate reactants to saddle 1", "its_parts_by_ωB97M-V_kJ_per_mol": {"energy_in_a_vacuum": -18.0, "the_continuum": 22.7, "zero_point_energy": 6.2, "thermal_enthalpy": -2.6, "minus_T_times_entropy": 61.3}, "the_same_rise_by_the_structures'_B3LYP-D4_kJ_per_mol": 75.2}, "rates": [{"celsius": 25, "barrier_by_ωB97M-V_kJ_per_mol": 69.5, "log10_of_the_rate_per_second_with_1_mol_per_L_of_etchant": {"ωB97M-V": 0.6, "PBE0-D3(BJ)": 0.3, "r²SCAN-D4": 0.8, "LC-ωPBE-D3(BJ)": 0.4, "ωB97M-V in C-PCM": -0.6}, "log10_of_the_dilute_rate_constant_from_the_separate_reactants_by_ωB97M-V_L_per_mol_s": 0.6}, {"celsius": 80, "barrier_by_ωB97M-V_kJ_per_mol": 80.9, "log10_of_the_rate_per_second_with_1_mol_per_L_of_etchant": {"ωB97M-V": 0.9, "PBE0-D3(BJ)": 0.7, "r²SCAN-D4": 1.1, "LC-ωPBE-D3(BJ)": 0.8, "ωB97M-V in C-PCM": -0.1}}, {"celsius": 160, "barrier_by_ωB97M-V_kJ_per_mol": 97.5, "log10_of_the_rate_per_second_with_1_mol_per_L_of_etchant": {"ωB97M-V": 1.2, "PBE0-D3(BJ)": 1.1, "r²SCAN-D4": 1.4, "LC-ωPBE-D3(BJ)": 1.2, "ωB97M-V in C-PCM": 0.4}}], "net_reaction": {"about": "That bond's reaction with the neutral reagent, between separate molecules in the continuum with no explicit water, each at 1 mol/L but for water, which is pure. Against eight measured equilibria, ωB97M-V's net reactions are 28 kJ/mol (109%) too favourable for the four in which HF replaces a borate's OH, and 6 (47%) off on average for the rest.", "smiles": "C[Si](O)(O)O[SiH3] + O=P(O)(O)O >> C[Si](O)(O)OP(=O)(O)O + O[SiH3]", "free_energy_at_25_C_kJ_per_mol": {"ωB97M-V": 5.0, "PBE0-D3(BJ)": 4.6, "r²SCAN-D4": 5.5, "LC-ωPBE-D3(BJ)": 4.6, "CCSD(T)": 5.8, "ωB97M-V in C-PCM": 3.8}, "energy_without_thermal_terms_by_ωB97M-V_kJ_per_mol": 1.0}, "other_saddles_or_held_points": {"about": "These are the structures' own B3LYP-D4 energies, with no thermal terms, above the reactants' complex. None is on the paths above.", "list": [{"between": ["the reactants' complex", "an adduct"], "is_a_saddle": true, "energy_kJ_per_mol": 65.6, "changing_bonds_ang": ["Si–O 2.22"]}, {"between": ["the reactants' complex", "an adduct"], "is_a_saddle": true, "energy_kJ_per_mol": 76.7, "changing_bonds_ang": ["Si–O 2.42"]}, {"between": ["the products' complex", "an adduct"], "is_a_saddle": true, "energy_kJ_per_mol": 78.2, "changing_bonds_ang": ["Si–O 1.89", "O–H 1.21", "O–H 1.21", "O–H 1.05", "O–H 1.47"]}, {"between": ["an adduct", "an adduct"], "is_a_saddle": true, "energy_kJ_per_mol": 81.2, "changing_bonds_ang": ["O–H 1.46", "O–H 1.21", "O–H 1.05", "O–H 1.20"]}, {"between": ["the reactants' complex", "the products' complex"], "is_a_saddle": true, "energy_kJ_per_mol": 81.4, "changing_bonds_ang": ["Si–O 1.90", "Si–O 1.83", "O–H 1.19", "O–H 1.42", "O–H 1.24", "O–H 1.07"]}]}, "starts_in_the_search": 9521, "doubts": ["Some of these results are doubtful; see the notes after them."], "series": ["Si–OSiH₃, with OH or CH₃ on the centre, in which what changes is the number of CH₃ groups on the centre", "Si(OH)₂R–OSiH₃, in which what changes is the group R on the centre", "Si(CH₃)(OH)₂–OSiH₃ with each etchant"], "structures_ang": {"the separate cluster": ["C -0.397 -0.706 -1.971", "Si 0.187 -0.639 -0.228", "O 1.637 -1.423 -0.179", "O -0.876 -1.294 0.856", "O 0.368 0.902 0.288", "Si 0.000 2.008 1.450", "H -0.552 -1.749 -2.290", "H -1.351 -0.166 -2.078", "H 0.341 -0.245 -2.646", "H 2.095 -1.509 0.671", "H -1.137 -2.221 0.750", "H 0.542 1.575 2.761", "H 0.614 3.298 1.059", "H -1.471 2.168 1.558"], "the reactants' complex": ["C 1.520 3.125 -1.974", "Si 0.730 1.491 -1.678", "O -0.901 1.610 -1.435", "O 1.429 0.793 -0.363", "O 0.892 0.534 -2.995", "Si 1.336 -0.908 -3.649", "O -1.280 -3.449 0.723", "P -1.059 -2.014 0.141", "O 0.269 -1.427 0.515", "O -1.241 -2.239 -1.392", "O -2.257 -1.139 0.653", "O -0.809 -3.594 3.261", "O 0.633 -1.253 3.203", "O 2.173 2.394 1.736", "O -0.045 1.470 3.086", "O -2.388 -0.324 -2.623", "O -1.791 1.362 1.101", "H 1.376 3.790 -1.107", "H 2.602 3.012 -2.148", "H 1.078 3.611 -2.858", "H -1.230 1.615 -0.498", "H 1.013 -0.043 -0.015", "H 2.391 -0.666 -4.662", "H 1.859 -1.812 -2.598", "H 0.162 -1.529 -4.305", "H -1.117 -3.535 1.729", "H 0.621 -1.310 2.214", "H -1.706 -1.483 -1.917", "H -1.616 -3.496 3.791", "H -0.297 -2.759 3.403", "H 0.180 0.525 3.238", "H 1.560 -1.371 3.461", "H 2.003 1.805 0.962", "H 3.021 2.098 2.101", "H 0.775 1.850 2.686", "H -1.139 1.445 1.864", "H -1.886 0.455 -2.271", "H -2.211 -0.341 -3.576", "H -2.070 -0.154 0.837", "H -2.581 1.864 1.355"], "saddle 1": ["C 0.129 2.495 1.771", "Si 0.261 1.061 0.587", "O 1.241 -0.227 0.966", "O -0.602 1.149 -0.868", "O 1.710 1.737 -0.377", "Si 1.675 3.042 -1.415", "O -2.613 -1.616 0.345", "P -1.717 -1.194 1.572", "O -0.595 -2.160 1.819", "O -2.712 -1.187 2.789", "O -1.235 0.253 1.369", "O -4.167 0.979 2.999", "O 3.494 0.192 -0.896", "O 2.240 -1.814 -1.894", "O 0.070 -0.473 -2.916", "O 0.718 -3.429 -0.194", "O -1.382 -2.512 -1.739", "H 0.165 2.113 2.803", "H -0.845 2.996 1.648", "H 0.923 3.245 1.650", "H 0.794 -0.980 1.401", "H -1.539 0.925 -0.767", "H 3.024 3.657 -1.402", "H 0.670 4.019 -0.945", "H 1.356 2.612 -2.797", "H -2.118 -1.931 -0.496", "H -4.401 1.192 3.917", "H -3.281 -0.357 2.883", "H -3.638 1.735 2.697", "H -0.627 -2.976 -1.308", "H 2.620 0.941 -0.588", "H 3.981 -0.066 -0.096", "H 3.033 -0.656 -1.253", "H 1.795 -2.394 -1.234", "H -0.134 0.229 -2.247", "H -0.004 -0.057 -3.788", "H 0.272 -3.040 0.600", "H 0.897 -4.357 0.018", "H 1.497 -1.351 -2.350", "H -0.956 -1.795 -2.262"], "intermediate 1": ["C -0.465 2.698 1.331", "Si -0.165 1.141 0.368", "O -0.668 1.099 -1.238", "O 0.901 0.016 0.941", "O 1.532 1.922 -0.482", "Si 1.562 3.048 -1.729", "O -2.706 -1.805 0.009", "P -2.046 -1.141 1.263", "O -0.875 -1.918 1.792", "O -3.260 -1.052 2.253", "O -1.647 0.321 0.937", "O -2.931 0.793 4.071", "O 3.592 0.383 -0.574", "O 2.483 -1.913 -1.441", "O 0.383 -0.806 -2.879", "O 0.774 -3.415 0.224", "O -1.104 -2.818 -1.705", "H 0.342 3.437 1.258", "H -0.601 2.433 2.393", "H -1.403 3.166 0.991", "H -1.603 0.863 -1.336", "H 0.473 -0.750 1.379", "H 1.446 2.385 -3.047", "H 2.856 3.764 -1.649", "H 0.438 3.976 -1.502", "H -2.056 -2.194 -0.696", "H -2.270 1.413 3.717", "H -3.162 -0.346 2.973", "H -3.725 1.333 4.212", "H -0.401 -3.183 -1.117", "H 2.340 1.292 -0.440", "H 4.012 0.254 0.291", "H 3.227 -0.510 -0.830", "H 1.977 -2.437 -0.783", "H 0.061 -0.023 -2.368", "H 0.402 -0.537 -3.810", "H 0.199 -2.945 0.878", "H 0.946 -4.294 0.593", "H 1.789 -1.532 -2.025", "H -0.644 -2.117 -2.225"], "saddle 2": ["C -0.045 2.294 0.957", "Si -0.318 1.123 -0.445", "O -0.852 1.695 -1.902", "O 0.619 -0.249 -0.494", "O 1.594 2.030 -1.356", "Si 1.898 2.026 -2.992", "O -3.614 -1.336 -0.079", "P -2.326 -0.915 0.694", "O -1.227 -1.944 0.671", "O -2.888 -0.618 2.118", "O -1.821 0.420 0.072", "O -1.136 -0.116 3.908", "O 3.567 2.044 0.405", "O 2.715 -0.434 1.240", "O -0.934 -3.425 -1.638", "O 0.669 -1.736 2.747", "O -3.166 -2.135 -2.474", "H -0.060 1.716 1.895", "H -0.888 3.004 0.997", "H 0.890 2.862 0.905", "H -1.743 1.409 -2.150", "H 0.130 -1.041 -0.177", "H 3.358 2.221 -3.176", "H 1.170 3.134 -3.650", "H 1.499 0.735 -3.598", "H -3.464 -1.622 -1.055", "H -0.366 -0.647 3.562", "H -2.192 -0.382 2.842", "H -0.850 0.811 3.877", "H -2.333 -2.651 -2.307", "H 2.375 2.061 -0.726", "H 3.403 1.151 0.795", "H 4.449 1.991 0.005", "H 2.033 -0.395 0.524", "H -0.994 -2.991 -0.756", "H -1.072 -4.370 -1.470", "H 0.053 -1.900 2.000", "H 1.438 -1.288 2.333", "H 3.338 -1.123 0.963", "H -2.910 -1.410 -3.065"], "the products' complex": ["C 2.317 -2.151 1.951", "Si 0.924 -1.148 1.311", "O 0.108 -0.414 2.531", "O -0.066 -2.063 0.384", "O -2.392 0.351 2.032", "Si -2.854 1.946 2.006", "O 2.023 2.448 0.955", "P 1.352 1.534 -0.127", "O -0.086 1.818 -0.373", "O 2.291 1.747 -1.351", "O 1.586 0.046 0.340", "O 1.423 1.319 -3.702", "O -1.827 0.546 -2.040", "O -0.116 -0.901 -3.680", "O 1.233 1.964 3.374", "O 0.941 -2.802 -2.082", "O -2.515 -1.145 -0.142", "H 1.945 -2.972 2.584", "H 2.892 -2.586 1.119", "H 2.996 -1.526 2.552", "H -0.835 -0.121 2.386", "H -1.000 -1.773 0.184", "H -4.045 2.136 2.871", "H -3.185 2.361 0.622", "H -1.737 2.759 2.539", "H 1.729 2.295 1.920", "H -1.174 1.036 -1.484", "H 1.901 1.562 -2.289", "H 0.836 2.040 -3.978", "H 0.865 0.497 -3.737", "H -2.350 -0.537 -0.927", "H -1.277 0.031 -2.673", "H -0.388 -1.283 -4.528", "H 0.263 -1.649 -3.144", "H 1.976 1.815 3.980", "H 0.825 1.076 3.235", "H 0.569 -2.610 -1.190", "H 0.674 -3.712 -2.279", "H -2.563 -0.212 1.224", "H -3.256 -1.725 -0.374"]}, "notes_on_the_results": {"doubts": ["For intermediate 1: a further imaginary mode of 101i cm⁻¹ remained, though it was pushed along that mode and relaxed again."]}, "run_times": ["search by a learned potential (OrbMol-v2) plus a model of solvation (40 atoms): 1,337 s on 32 vCPUs (AMD EPYC).", "convergence of saddles, with the descents to their ends, by B3LYP-D4 in C-PCM water, in PySCF, 8 runs (40 atoms): 1,095 to 3,727 s each on 16 vCPUs (AMD EPYC).", "relaxation of the lowest candidates by B3LYP-D4 in C-PCM water, in PySCF, 7 runs (40 atoms): 119 to 1,018 s each on 16 vCPUs (AMD EPYC, Intel Xeon).", "vibrations by B3LYP-D4 in C-PCM water, in PySCF, 14 runs (40 atoms): 1,013 to 1,755 s each on 32 vCPUs (AMD EPYC, Intel Xeon).", "def2-TZVPD single points in PySCF, in four functionals in SMD water, and in ωB97M-V also in C-PCM and a vacuum, 11 runs (40 atoms): 569 to 1,617 s each on 16 vCPUs (AMD EPYC, Intel Xeon).", "search by a learned potential (OrbMol-v2) plus a model of solvation, 5 runs (14 to 26 atoms): 89 to 1,265 s each on 16 vCPUs (AMD EPYC, Intel Xeon).", "relaxation of the lowest candidates by B3LYP-D4 in C-PCM water, in PySCF, 3 runs (6 to 14 atoms): 17 to 193 s each on 4 vCPUs (AMD EPYC).", "vibrations by B3LYP-D4 in C-PCM water, in PySCF, 3 runs (6 to 14 atoms): 21 to 393 s each on 4 vCPUs (AMD EPYC).", "relaxation of the lowest candidates by B3LYP-D4 in C-PCM water, in PySCF, 3 runs (16 to 26 atoms): 241 to 778 s each on 8 vCPUs (AMD EPYC).", "vibrations by B3LYP-D4 in C-PCM water, in PySCF, 3 runs (16 to 26 atoms): 161 to 778 s each on 16 vCPUs (AMD EPYC, Intel Xeon).", "def2-TZVPD single points in PySCF, in four functionals in SMD water, and in ωB97M-V also in C-PCM and a vacuum, 6 runs (6 to 26 atoms): 39 to 909 s each on 4 vCPUs (AMD EPYC).", "search by a learned potential (OrbMol-v2) plus a model of solvation, 2 runs (6 to 8 atoms): 18 to 161 s each on 4 vCPUs (AMD EPYC)."]}